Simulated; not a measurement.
{"formula": "YbPO4", "space_group": "I4_1/a", "property": "orbital make-up of the electronic states", "method": {"name": "r²SCAN, with Löwdin's projections of the states", "program": "our DFT code", "known_error": "In our tests on 61 crystals, our DFT code and VASP agreed within 0.05 eV on a centre and 1 point on a share nine times in ten, but another choice of orbitals often changes a share by 10 to 60% of itself, and typically moves a centre by 0.1 eV, or by 0.3 for an early metal's d and 0.7 for a metal's p."}, "notes": ["Our DFT code projects the states on free atoms' orbitals, made orthogonal by Löwdin's method, and our own script averages over energy, so counts and shares are approximate.", "The values leave out spin–orbit coupling.", "The remaining notes are on the crystal's structure and ground state.", "A real form can lie above another if it is made at high pressure or temperature. DFT can also misrank two forms, as r²SCAN puts rutile above anatase, and hcp Co above bcc.", "r²SCAN binds trivalent Yb too weakly, by about 0.6 eV for each Yb atom beyond its usual error, and divalent YbCl₂ by 0.4, in our tests against measurement. It also puts Yb's filled 4f levels too high, which narrows the gap of a compound of divalent Yb or closes it.", "Beside the open 4f shell of trivalent Ce, Eu or Yb, the gap in r²SCAN usually opens at the 4f levels, and was 4 to 8 times too narrow in our tests on five oxides.", "With spin–orbit coupling a gap in r²SCAN is usually too narrow, so it needn't be nearer the real one than the gap without.", "r²SCAN can choose the wrong magnetic order, or give one to a crystal that really has none."], "caution": "The crystal's structure or ground state is in some doubt; see the notes after the results.", "values": {"filled_shells": null, "shares_of_the_band_edges_percent": null}, "structure": {"origin_choice": 2, "cell": {"a": 4.781, "c": 11.015}, "sites": [["Yb", "4a", 0, 0.25, 0.125], ["P", "4b", 0, 0.25, 0.625], ["O", "16f", 0.1278, 0.0076, 0.6998]], "relaxed_in": "r²SCAN", "starting_structure": "a calculated one from the Materials Project"}, "ground_state": {"method": "r²SCAN", "program": "our DFT code", "energy_above_hull_meV_per_atom": 66, "magnetic_order": "ferromagnetic", "kind_of_order_is_decided_in_this_method": false}, "notes_on_the_results": {"notes": ["A run for this analysis departs from the ground state's: the energy differs by over 25 meV per atom and the gap between the same k-points is 0.13 eV in place of 0.57. So one of the two isn't converged, or they are in different states. For that reason its figures, which follow, don't count as the crystal's values. Filled states per atom, of the shells that this analysis covers, with their centre, and in brackets their mean energies around the 10% and the 90% mark: Yb 5d, 1.1 electrons at −4.27 eV (−7.19 to −1.58); Yb 4f, 13.2 electrons at −1.44 eV (−2.31 to −0.39); P 3p, 1.0 electrons at −5.78 eV (−6.50 to −3.63); O 2p, 5.0 electrons at −3.26 eV (−6.64 to −0.83). Energies are from the valence-band top, and states are counted down to −12 eV. A shell may have gaps between its marks, and a little weight in a distant band can pull either one far out. The d shell of Yb is wide enough to take in part of its neighbours' states, so its count can be too high.", "A run for this analysis departs from the ground state's: the energy differs by over 25 meV per atom and the gap between the same k-points is 0.13 eV in place of 0.57. So one of the two isn't converged, or they are in different states. For that reason its figures, which follow, don't count as the crystal's values. States within 0.3 eV of the valence-band top: 95% Yb 4f and 5% O 2p. The highest filled state itself is 95% Yb 4f and 5% O 2p. States within 0.3 eV of the conduction-band bottom: 85% Yb 4f and 14% O 2p. The lowest empty state itself is 83% Yb 4f and 16% O 2p. The analysis covers only Yb 5d, Yb 4f, P 3p and O 2p, so any other shell, such as the s of Yb, counts among the other orbitals, however large its part. The other spin's edge lies 0.10 eV below the top and 5.95 eV above the bottom. The top and the bottom have the same spin.", "The remaining notes are on the crystal's structure and ground state.", "The crystal lies 66 meV per atom above another structure of this formula, a measured one (COD 9001660) in space group I4_1/amd.", "The magnetic order is undecided, since the lowest states are too close to rank with confidence.", "The gap depends on the order: in r²SCAN and on the same k-points, another state, with opposed spins and no net moment, has a gap that is 0.06 eV wider."]}, "run_times": {"this_property": ["Our DFT code, r²SCAN single point with density of states, 2 runs (12 atoms, 13×13×13 k-mesh for the density of states, spin-polarised): 36 s (7×7×7 k-mesh) and 61 s (10×10×10 k-mesh) on 16 vCPUs (AMD EPYC)."]}}